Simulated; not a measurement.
{"formula": "YTiO3", "space_group": "Cc", "property": "infrared spectrum", "method": {"name": "r²SCAN+U (U = 1.4 eV on Ti), from the harmonic vibrations at Γ and the Born charges, with those charges from Berry phases, and with the electronic permittivity in HSE06", "program": "dft", "known_error": "In our tests of r²SCAN on 200 measured infrared and Raman lines of 41 crystals, half of the frequencies were within 1.6% and nine in ten within 7%, soft ones worst, but no intensity was compared with a measurement; none of those tests was on a magnet."}, "notes": ["In our tests HSE06's electronic permittivity was 5% below the measured one in MnO, and 7 to 25% below PBEsol+U's in four oxides.", "By symmetry, the optical modes are 43A′ + 44A″, seen in both Raman and infrared spectra.", "Only a few kinds of bond are examined in naming a mode's motion, so it may also stretch others.", "The lines are at their harmonic, transverse frequencies. Stability away from Γ wasn't calculated. Intensities are areas, averaged over directions and for a mole of the formula as it's written. A relative one has the largest as 100. Brackets give the direction of the field that is absorbed. Only the main shares of the kinetic energy are given.", "The remaining notes are on the crystal's structure and ground state.", "r²SCAN+U can choose the wrong magnetic order, or give one to a crystal that really has none.", "A U can give moments to a compound with one d electron that really has none, as it does the metal SrVO₃, and VO₂, whose ions really pair.", "With a U, an order of the d orbitals can distort a crystal far more than it really does."], "caution": "Some of these results are doubtful; see the notes after them.", "values": {"infrared_active_lines": 87, "strongest_line_cm-1": 478, "its_intensity_km_per_mol": 500, "total_intensity_km_per_mol": 5523, "highest_polar_longitudinal_frequency_cm-1": 748, "lines": [{"frequency_cm-1": 90, "symmetry": "A′ (⊥ b)", "relative_intensity": 0, "raman_active": true, "kinetic_energy": "Y 83%, O 15%"}, {"frequency_cm-1": 99, "symmetry": "A″ (∥ b)", "relative_intensity": 2, "raman_active": true, "kinetic_energy": "Y 78%, O 16%"}, {"frequency_cm-1": 105, "symmetry": "A′ (⊥ b)", "relative_intensity": 0, "raman_active": true, "kinetic_energy": "Y 81%, O 16%"}, {"frequency_cm-1": 112, "symmetry": "A″ (∥ b)", "relative_intensity": 0, "raman_active": true, "kinetic_energy": "Y 84%"}, {"frequency_cm-1": 122, "symmetry": "A′ (⊥ b)", "relative_intensity": 1, "raman_active": true, "kinetic_energy": "Ti 82%"}, {"frequency_cm-1": 124, "symmetry": "A″ (∥ b)", "relative_intensity": 0, "raman_active": true, "kinetic_energy": "Ti 50%, Y 39%"}, {"frequency_cm-1": 132, "symmetry": "A″ (∥ b)", "relative_intensity": 2, "raman_active": true, "kinetic_energy": "Y 49%, Ti 42%"}, {"frequency_cm-1": 145, "symmetry": "A″ (∥ b)", "relative_intensity": 9, "raman_active": true, "kinetic_energy": "Ti 64%, Y 23%"}, {"frequency_cm-1": 149, "symmetry": "A′ (⊥ b)", "relative_intensity": 7, "raman_active": true, "kinetic_energy": "Y 65%, Ti 26%"}, {"frequency_cm-1": 153, "symmetry": "A′ (⊥ b)", "relative_intensity": 3, "raman_active": true, "kinetic_energy": "Y 53%, Ti 37%"}, {"frequency_cm-1": 181, "symmetry": "A″ (∥ b)", "relative_intensity": 10, "raman_active": true, "kinetic_energy": "Ti 46%, Y 39%"}, {"frequency_cm-1": 184, "symmetry": "A′ (⊥ b)", "relative_intensity": 13, "raman_active": true, "kinetic_energy": "Ti 48%, O 35%, Y 17%"}, {"frequency_cm-1": 185, "symmetry": "A″ (∥ b)", "relative_intensity": 9, "raman_active": true, "kinetic_energy": "Ti 42%, Y 35%, O 22%"}, {"frequency_cm-1": 187, "symmetry": "A′ (⊥ b)", "relative_intensity": 7, "raman_active": true, "kinetic_energy": "Ti 66%, O 22%"}, {"frequency_cm-1": 193, "symmetry": "A′ (⊥ b)", "relative_intensity": 7, "raman_active": true, "kinetic_energy": "Y 64%, Ti 23%"}, {"frequency_cm-1": 194, "symmetry": "A″ (∥ b)", "relative_intensity": 10, "raman_active": true, "kinetic_energy": "Ti 37%, Y 33%, O 30%"}, {"frequency_cm-1": 198, "symmetry": "A″ (∥ b)", "relative_intensity": 0, "raman_active": true, "kinetic_energy": "Y 82%"}, {"frequency_cm-1": 205, "symmetry": "A″ (∥ b)", "relative_intensity": 16, "raman_active": true, "kinetic_energy": "Ti 36%, Y 32%, O 32%"}, {"frequency_cm-1": 207, "symmetry": "A′ (⊥ b)", "relative_intensity": 18, "raman_active": true, "kinetic_energy": "Y 67%, Ti 18%, O 15%"}, {"frequency_cm-1": 212, "symmetry": "A′ (⊥ b)", "relative_intensity": 29, "raman_active": true, "kinetic_energy": "Ti 44%, O 33%, Y 22%"}, {"frequency_cm-1": 216, "symmetry": "A″ (∥ b)", "relative_intensity": 3, "raman_active": true, "kinetic_energy": "Ti 46%, O 38%, Y 15%"}, {"frequency_cm-1": 222, "symmetry": "A″ (∥ b)", "relative_intensity": 13, "raman_active": true, "kinetic_energy": "Y 68%, Ti 21%"}, {"frequency_cm-1": 225, "symmetry": "A′ (⊥ b)", "relative_intensity": 10, "raman_active": true, "kinetic_energy": "Y 82%"}, {"frequency_cm-1": 229, "symmetry": "A″ (∥ b)", "relative_intensity": 30, "raman_active": true, "kinetic_energy": "Y 78%"}, {"frequency_cm-1": 231, "symmetry": "A′ (⊥ b)", "relative_intensity": 44, "raman_active": true, "kinetic_energy": "O 46%, Y 38%, Ti 16%"}, {"frequency_cm-1": 246, "symmetry": "A′ (⊥ b)", "relative_intensity": 5, "raman_active": true, "kinetic_energy": "Y 53%, O 24%, Ti 23%"}, {"frequency_cm-1": 248, "symmetry": "A″ (∥ b)", "relative_intensity": 0, "raman_active": true, "kinetic_energy": "Y 71%, Ti 25%"}, {"frequency_cm-1": 251, "symmetry": "A′ (⊥ b)", "relative_intensity": 1, "raman_active": true, "kinetic_energy": "O 66%, Y 29%"}, {"frequency_cm-1": 257, "symmetry": "A″ (∥ b)", "relative_intensity": 0, "raman_active": true, "kinetic_energy": "Ti 72%, Y 21%"}, {"frequency_cm-1": 258, "symmetry": "A′ (⊥ b)", "relative_intensity": 5, "raman_active": true, "kinetic_energy": "Ti 66%, Y 28%"}, {"frequency_cm-1": 275, "symmetry": "A″ (∥ b)", "relative_intensity": 0, "raman_active": true, "kinetic_energy": "O 95%"}, {"frequency_cm-1": 282, "symmetry": "A′ (⊥ b)", "relative_intensity": 33, "raman_active": true, "kinetic_energy": "O 81%"}, {"frequency_cm-1": 291, "symmetry": "A″ (∥ b)", "relative_intensity": 8, "raman_active": true, "kinetic_energy": "O 92%"}, {"frequency_cm-1": 311, "symmetry": "A′ (⊥ b)", "relative_intensity": 3, "raman_active": true, "kinetic_energy": "O 45%, Ti 44%"}, {"frequency_cm-1": 311, "symmetry": "A″ (∥ b)", "relative_intensity": 0, "raman_active": true, "kinetic_energy": "O 55%, Ti 36%"}, {"frequency_cm-1": 314, "symmetry": "A″ (∥ b)", "relative_intensity": 25, "raman_active": true, "kinetic_energy": "O 64%, Ti 25%"}, {"frequency_cm-1": 319, "symmetry": "A′ (⊥ b)", "relative_intensity": 0, "raman_active": true, "kinetic_energy": "Ti 46%, O 31%, Y 23%"}, {"frequency_cm-1": 320, "symmetry": "A″ (∥ b)", "relative_intensity": 11, "raman_active": true, "kinetic_energy": "O 61%, Ti 30%"}, {"frequency_cm-1": 325, "symmetry": "A′ (⊥ b)", "relative_intensity": 0, "raman_active": true, "kinetic_energy": "O 85%"}, {"frequency_cm-1": 327, "symmetry": "A″ (∥ b)", "relative_intensity": 12, "raman_active": true, "kinetic_energy": "O 69%, Ti 18%"}, {"frequency_cm-1": 335, "symmetry": "A′ (⊥ b)", "relative_intensity": 6, "raman_active": true, "kinetic_energy": "O 82%"}, {"frequency_cm-1": 343, "symmetry": "A″ (∥ b)", "relative_intensity": 11, "raman_active": true, "kinetic_energy": "O 93%"}, {"frequency_cm-1": 345, "symmetry": "A′ (⊥ b)", "relative_intensity": 97, "raman_active": true, "kinetic_energy": "O 81%"}, {"frequency_cm-1": 349, "symmetry": "A″ (∥ b)", "relative_intensity": 1, "raman_active": true, "kinetic_energy": "O 86%"}, {"frequency_cm-1": 357, "symmetry": "A″ (∥ b)", "relative_intensity": 0, "raman_active": true, "kinetic_energy": "O 91%"}, {"frequency_cm-1": 357, "symmetry": "A′ (⊥ b)", "relative_intensity": 4, "raman_active": true, "kinetic_energy": "O 91%"}, {"frequency_cm-1": 368, "symmetry": "A″ (∥ b)", "relative_intensity": 15, "raman_active": true, "kinetic_energy": "O 82%"}, {"frequency_cm-1": 374, "symmetry": "A″ (∥ b)", "relative_intensity": 50, "raman_active": true, "kinetic_energy": "O 87%"}, {"frequency_cm-1": 375, "symmetry": "A′ (⊥ b)", "relative_intensity": 28, "raman_active": true, "kinetic_energy": "O 79%"}, {"frequency_cm-1": 381, "symmetry": "A′ (⊥ b)", "relative_intensity": 9, "raman_active": true, "kinetic_energy": "O 79%"}, {"frequency_cm-1": 395, "symmetry": "A′ (⊥ b)", "relative_intensity": 30, "raman_active": true, "kinetic_energy": "O 89%"}, {"frequency_cm-1": 396, "symmetry": "A″ (∥ b)", "relative_intensity": 0, "raman_active": true, "kinetic_energy": "O 86%"}, {"frequency_cm-1": 404, "symmetry": "A′ (⊥ b)", "relative_intensity": 2, "raman_active": true, "kinetic_energy": "O 89%"}, {"frequency_cm-1": 412, "symmetry": "A″ (∥ b)", "relative_intensity": 13, "raman_active": true, "kinetic_energy": "O 96%"}, {"frequency_cm-1": 414, "symmetry": "A′ (⊥ b)", "relative_intensity": 62, "raman_active": true, "kinetic_energy": "O 78%, Ti 20%"}, {"frequency_cm-1": 416, "symmetry": "A′ (⊥ b)", "relative_intensity": 16, "raman_active": true, "kinetic_energy": "O 94%"}, {"frequency_cm-1": 426, "symmetry": "A″ (∥ b)", "relative_intensity": 0, "raman_active": true, "kinetic_energy": "O 90%"}, {"frequency_cm-1": 428, "symmetry": "A′ (⊥ b)", "relative_intensity": 41, "raman_active": true, "kinetic_energy": "O 92%"}, {"frequency_cm-1": 435, "symmetry": "A″ (∥ b)", "relative_intensity": 1, "raman_active": true, "kinetic_energy": "O 79%, Ti 19%"}, {"frequency_cm-1": 435, "symmetry": "A′ (⊥ b)", "relative_intensity": 3, "raman_active": true, "kinetic_energy": "O 82%"}, {"frequency_cm-1": 441, "symmetry": "A′ (⊥ b)", "relative_intensity": 19, "raman_active": true, "kinetic_energy": "O 88%", "motion": "stretches Ti–O"}, {"frequency_cm-1": 450, "symmetry": "A″ (∥ b)", "relative_intensity": 30, "raman_active": true, "kinetic_energy": "O 87%", "motion": "stretches Ti–O"}, {"frequency_cm-1": 462, "symmetry": "A′ (⊥ b)", "relative_intensity": 77, "raman_active": true, "kinetic_energy": "O 84%, Ti 16%", "motion": "stretches Ti–O"}, {"frequency_cm-1": 465, "symmetry": "A″ (∥ b)", "relative_intensity": 5, "raman_active": true, "kinetic_energy": "O 91%", "motion": "stretches Ti–O"}, {"frequency_cm-1": 468, "symmetry": "A′ (⊥ b)", "relative_intensity": 6, "raman_active": true, "kinetic_energy": "O 85%", "motion": "stretches Ti–O"}, {"frequency_cm-1": 478, "symmetry": "A′ (⊥ b)", "relative_intensity": 100, "raman_active": true, "kinetic_energy": "O 73%, Ti 27%", "motion": "stretches Ti–O"}, {"frequency_cm-1": 478, "symmetry": "A″ (∥ b)", "relative_intensity": 0, "raman_active": true, "kinetic_energy": "O 88%", "motion": "stretches Ti–O"}, {"frequency_cm-1": 490, "symmetry": "A′ (⊥ b)", "relative_intensity": 8, "raman_active": true, "kinetic_energy": "O 89%", "motion": "stretches Ti–O"}, {"frequency_cm-1": 494, "symmetry": "A″ (∥ b)", "relative_intensity": 0, "raman_active": true, "kinetic_energy": "O 90%", "motion": "stretches Ti–O"}, {"frequency_cm-1": 503, "symmetry": "A″ (∥ b)", "relative_intensity": 19, "raman_active": true, "kinetic_energy": "O 73%, Ti 26%", "motion": "stretches Ti–O"}, {"frequency_cm-1": 511, "symmetry": "A′ (⊥ b)", "relative_intensity": 5, "raman_active": true, "kinetic_energy": "O 94%", "motion": "stretches Ti–O"}, {"frequency_cm-1": 511, "symmetry": "A″ (∥ b)", "relative_intensity": 2, "raman_active": true, "kinetic_energy": "O 80%, Ti 19%", "motion": "stretches Ti–O"}, {"frequency_cm-1": 517, "symmetry": "A″ (∥ b)", "relative_intensity": 2, "raman_active": true, "kinetic_energy": "O 78%, Ti 22%", "motion": "stretches Ti–O"}, {"frequency_cm-1": 524, "symmetry": "A′ (⊥ b)", "relative_intensity": 23, "raman_active": true, "kinetic_energy": "O 86%", "motion": "stretches Ti–O"}, {"frequency_cm-1": 528, "symmetry": "A″ (∥ b)", "relative_intensity": 3, "raman_active": true, "kinetic_energy": "O 88%", "motion": "stretches Ti–O"}, {"frequency_cm-1": 531, "symmetry": "A″ (∥ b)", "relative_intensity": 11, "raman_active": true, "kinetic_energy": "O 90%"}, {"frequency_cm-1": 534, "symmetry": "A′ (⊥ b)", "relative_intensity": 2, "raman_active": true, "kinetic_energy": "O 79%, Ti 20%", "motion": "stretches Ti–O"}, {"frequency_cm-1": 536, "symmetry": "A″ (∥ b)", "relative_intensity": 0, "raman_active": true, "kinetic_energy": "O 87%", "motion": "stretches Ti–O"}, {"frequency_cm-1": 545, "symmetry": "A′ (⊥ b)", "relative_intensity": 2, "raman_active": true, "kinetic_energy": "O 80%, Ti 20%"}, {"frequency_cm-1": 559, "symmetry": "A′ (⊥ b)", "relative_intensity": 11, "raman_active": true, "kinetic_energy": "O 88%"}, {"frequency_cm-1": 563, "symmetry": "A′ (⊥ b)", "relative_intensity": 9, "raman_active": true, "kinetic_energy": "O 96%", "motion": "stretches Ti–O"}, {"frequency_cm-1": 568, "symmetry": "A″ (∥ b)", "relative_intensity": 5, "raman_active": true, "kinetic_energy": "O 98%", "motion": "stretches Ti–O"}, {"frequency_cm-1": 585, "symmetry": "A′ (⊥ b)", "relative_intensity": 6, "raman_active": true, "kinetic_energy": "O 99%", "motion": "stretches Ti–O"}, {"frequency_cm-1": 585, "symmetry": "A″ (∥ b)", "relative_intensity": 16, "raman_active": true, "kinetic_energy": "O 99%", "motion": "stretches Ti–O"}, {"frequency_cm-1": 671, "symmetry": "A′ (⊥ b)", "relative_intensity": 1, "raman_active": true, "kinetic_energy": "O 98%", "motion": "stretches Ti–O"}, {"frequency_cm-1": 680, "symmetry": "A″ (∥ b)", "relative_intensity": 0, "raman_active": true, "kinetic_energy": "O 92%", "motion": "stretches Ti–O"}, {"frequency_cm-1": 729, "symmetry": "A″ (∥ b)", "relative_intensity": 0, "raman_active": true, "kinetic_energy": "O 74%, Ti 26%", "motion": "stretches Ti–O"}]}, "structure": {"cell": {"a": 10.591, "b": 6.117, "c": 11.811, "beta": 90.35}, "sites": [["Y", "4a", 0, 0.0021, 0], ["Y", "4a", 0.1618, 0.4982, 0.4586], ["Y", "4a", 0.3275, 0.0033, 0.0019], ["Ti", "4a", 0.1846, 0.1871, 0.7336], ["Ti", "4a", 0.3304, 0.3902, 0.2338], ["Ti", "4a", 0.4692, 0.1922, 0.734], ["O", "4a", 0.0047, 0.0045, 0.7166], ["O", "4a", 0.0064, 0.345, 0.0734], ["O", "4a", 0.158, 0.492, 0.2585], ["O", "4a", 0.1631, 0.1481, 0.9036], ["O", "4a", 0.1641, 0.193, 0.5625], ["O", "4a", 0.3184, 0.3535, 0.0717], ["O", "4a", 0.3299, 0.0105, 0.2122], ["O", "4a", 0.3444, 0.3228, 0.3923], ["O", "4a", 0.4808, 0.1782, 0.8961]], "relaxed_in": "r²SCAN+U (U = 1.4 eV on Ti)", "starting_structure": "a calculated one from the Alexandria database"}, "ground_state": {"method": "r²SCAN+U", "program": "dft", "energy_above_hull_meV_per_atom": 43, "magnetic_order": "antiferromagnetic", "kind_of_order_is_decided_in_this_method": false}, "notes_on_the_results": {"notes": ["The second strongest line, at 345 cm⁻¹, is 97% as strong as the strongest, so a small error could make them change places.", "The Born charges, as means over directions and each element's atoms, are 3.91 for Y, 3.70 for Ti and −2.54 for O. A line's dipole needn't follow from the mean Born charges, since their principal values run from 2.85 to 4.87 for Ti and from −4.67 to −1.10 for O.", "The remaining notes are on the crystal's structure and ground state.", "The crystal's relaxation began in space group P6_3cm with 30 atoms in the primitive cell, and didn't keep that symmetry.", "The crystal lies 43 meV per atom above another structure of this formula, a measured one (COD 2101923) in space group Pnma.", "The magnetic order is undecided, since the lowest states are too close to rank with confidence."]}, "run_times": {"this_property": ["r²SCAN+U finite-difference Γ-point phonons with their ground state (30 atoms, 60 k-points, spin-polarised): 4.3 h on 16 vCPUs (Intel Xeon).", "r²SCAN+U single point with Berry-phase polarisation, 91 runs (30 atoms, 144 k-points, spin-polarised): 91 s to 6.2 min each on 16 vCPUs, summing to 5.1 h.", "HSE06 single point (30 atoms, 24 k-points, spin-polarised): 17 min on 16 vCPUs (AMD EPYC).", "HSE06 DFPT permittivity and Born charges with their ground state (30 atoms, 24 k-points, further k-points of its own for the field's response, spin-polarised): 40 min on 32 vCPUs (Intel Xeon).", "Together these used 176 vCPU-hours."]}}